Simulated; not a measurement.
{"formula": "PmBiPa2O8", "space_group": "Pmmm", "property": "band gap", "method": {"name": "HSE06, without phonons or spin–orbit coupling, but for the values that name the coupling", "program": "our DFT code", "known_error": "In our three tests on gaps that end in an empty f level, HSE06 without spin–orbit coupling lay 0 to 1.1 eV above the measured optical gap."}, "notes": ["Real 4f levels can lie within the gap, and absorb light below it.", "Coordinates of k are in the reciprocal axes of the conventional cell.", "The remaining notes are on the crystal's structure and ground state.", "Few compounds of Pa have been made, so a missing competing phase is likelier than usual.", "Pm is calculated as trivalent, with its 4f electrons held in the core, so their moment and levels are left out. Its PAW file is pslibrary's, regenerated with an added f projector that was set by agreement with VASP.", "The ground state's values with spin–orbit coupling are our DFT code's without it, plus the changes that VASP finds in r²SCAN, since our DFT code can't add it with our PAW files that hold 4f electrons in the core."], "caution": "The crystal's structure or ground state is in some doubt; see the notes after the results.", "structure": {"cell": {"a": 3.838, "b": 5.522, "c": 7.678}, "sites": [["Pm", "1a", 0, 0, 0], ["Bi", "1c", 0, 0, 0.5], ["Pa", "2t", 0.5, 0.5, 0.249], ["O", "2o", 0.5, 0.2672, 0], ["O", "2p", 0.5, 0.2692, 0.5], ["O", "4u", 0, 0.2682, 0.2489]], "relaxed_in": "r²SCAN", "starting_structure": "a calculated one from the Alexandria database"}, "values": {"band_gap_eV": 3.14, "gap_type": "indirect", "valence_top_at": "zone-boundary point k = (0, 0.5, 0.5)", "conduction_bottom_at": "zone-boundary point k = (0.5, 0.5, 0)", "least_direct_gap_eV": 3.3, "least_direct_gap_at": "zone-boundary point k = (0.5, 0.5, 0)", "band_gap_with_spin_orbit_eV": 2.99, "least_direct_gap_with_spin_orbit_eV": 3.15}, "ground_state": {"method": "r²SCAN", "program": "our DFT code", "energy_above_hull_meV_per_atom": 20, "band_gap_eV": 2.16, "band_gap_with_spin_orbit_eV": 2.01, "magnetic_order_without_4f_moments": "none"}, "notes_on_the_results": {"notes": ["The gap with spin–orbit coupling is HSE06's, less the 0.15 eV that the coupling takes from the gap in VASP's r²SCAN on this structure. That is only an estimate, and may be too wide, since VASP's band edges weren't searched for. The least direct gap with it is estimated in the same way. The coupling can't be added in our DFT code, since our PAW files with 4f electrons in the core are only scalar-relativistic.", "The remaining notes are on the crystal's structure and ground state.", "The ground state's band edges weren't searched for again with spin–orbit coupling, so its gap with that may be too wide."]}, "run_times": {"this_property": ["Our DFT code, HSE06 single point with band energies (12 atoms, 72 k-points, bands at 5 k-points): 2.0 min on 16 vCPUs (Intel Xeon)."]}}